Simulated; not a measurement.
{"formula": "Rb2Ac2USe6", "space_group": "C2/m", "property": "effective masses", "method": {"name": "r²SCAN+rVV10 without spin–orbit coupling or phonons, as the bare bands' conductivity masses, averaged over each edge's carriers at 300 K", "program": "The DFT code and BoltzTraP2 26.3.1"}, "notes": ["A carrier's mass is the harmonic mean over directions.", "The distance to the next band is the least at one k-point, among the states within 0.1 eV of the edge.", "The masses are averaged over magnetic domains.", "The moments are held in their order, which a real crystal may have lost at 300 K. Another order, even of nearly the same energy, can halve or double a heavy mass.", "Values are capped at 50 mₑ. A heavier mass is only rough, and the interpolation's noise can make it far too light.", "In reality an actinide's 5f bands are much changed by spin–orbit coupling and by correlation, which are left out, so the figures for any edge that is made of them are only a rough guide.", "The remaining notes are on the crystal's structure and ground state.", "A partly filled 5f shell has several states in r²SCAN, and a calculation can end in one that is up to 0.1 eV per atom above the lowest, with another gap and another ranking of the magnetic orders.", "The ground state's moments on uranium are the spins alone, without the orbital moments that spin–orbit coupling brings. The real moments on uranium, and their order, may be quite different, or they may vanish.", "r²SCAN puts the filled 5f levels of uranium too high and the empty ones too low, so the real gap may be much wider than r²SCAN's.", "With spin–orbit coupling a gap in r²SCAN+rVV10 is usually too narrow, so it needn't be nearer the real one than the gap without.", "r²SCAN+rVV10 can choose the wrong magnetic order, or give one to a crystal that really has none."], "caution": "Some of these results are doubtful; see the notes after them.", "values": {"electron_mass_mₑ": 40, "electron_masses_by_direction_mₑ": {"along b": 27, "at 5° from a": 30, "at 5° from the normal to the ab plane": "over 50"}, "electron_density_of_states_mass_mₑ": 11, "effective_density_of_conduction_states_at_300_K_per_cm3": 8.8e+20, "distance_to_the_next_conduction_band_of_its_spin_eV": 0.11, "hole_mass_mₑ": "over 50", "hole_masses_by_direction_mₑ": {"along b": "over 50", "at 8° from the normal to the bc plane": "over 50", "at 8° from c": "over 50"}, "hole_density_of_states_mass_mₑ": 16, "effective_density_of_valence_states_at_300_K_per_cm3": 1.6e+21, "distance_to_the_next_valence_band_of_its_spin_eV": 0.01}, "structure": {"cell": {"a": 7.755, "b": 13.273, "c": 8.37, "beta": 108.23}, "sites": [["Rb", "4g", 0, 0.1714, 0], ["Ac", "4h", 0, 0.3343, 0.5], ["U", "2c", 0, 0, 0.5], ["Se", "4i", 0.2373, 0, 0.2998], ["Se", "8j", 0.2231, 0.1566, 0.7009]], "relaxed_in": "r²SCAN+rVV10", "starting_structure": "a calculated one from the Alexandria database"}, "ground_state": {"method": "r²SCAN+rVV10", "program": "dft", "energy_above_hull_meV_per_atom": 60, "magnetic_order": "antiferromagnetic", "kind_of_order_is_decided_in_this_method": false}, "notes_on_the_results": {"notes": ["Electrons: 27.3 mₑ along b, 29.6 at 5° from a and 250 at 5° from the normal to the ab plane, with a harmonic mean of 40.3. Their density-of-states mass, with all bands and valleys, is 10.7 mₑ. At the edge's own wavevector, the next band of its spin lies 0.20 eV higher. Among the states within 0.1 eV of the edge, that vertical distance falls to about 0.11 eV.", "Holes: 51 mₑ along b, 65 at 8° from the normal to the bc plane and 230 at 8° from c, with a harmonic mean of 76. Their density-of-states mass, with all bands and valleys, is 16.0 mₑ. At the edge's own wavevector, the next band of its spin lies 0.11 eV lower. Among the states within 0.1 eV of the edge, that vertical distance falls to about 0.01 eV.", "The gap of these bands, 0.97 eV, is well under HSE06's, 2.72, so their edges may be other states than the real ones, or have other shapes.", "The magnetic cell is twice as large as the crystal's primitive cell. That folds the bands, so the next band can be the same one, brought from another wavevector.", "The remaining notes are on the crystal's structure and ground state.", "The magnetic order is undecided, since the orders that were compared may have ended in different structures or states.", "In its magnetic order, a distortion strains the crystal by up to 0.2%, which is averaged out in the structure that is given.", "The ground state's band edges weren't searched for again with spin–orbit coupling, so its gap with that may be too wide."], "on_the_method": {"known_error": "We have no test on magnets or on bands as narrow as its electrons' and holes', whose masses depend strongly on the functional, and whose real carriers often hop as small polarons."}}, "run_times": {"this_property": ["r²SCAN+rVV10 single point with band energies, 4 runs (22 atoms, 64 k-points, spin-polarised): from 18 min (bands at 65 k-points) to 27 min (bands at 320 k-points) on 32 vCPUs (Intel Xeon), summing to 94 min.", "BoltzTraP2, band interpolation and Boltzmann transport (22 atoms, 10 bands, 71 irreducible k-points): 2 s on 4 vCPUs (AMD EPYC).", "Together these used 50 vCPU-hours."]}}